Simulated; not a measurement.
{"formula": "BaCe2PdS5", "space_group": "I4/mcm", "property": "band gap", "method": {"name": "HSE06, without phonons or spin–orbit coupling, but for the values that name the coupling", "program": "dft", "known_error": "In our three tests on gaps that end in an empty f level, HSE06 without spin–orbit coupling lay 0 to 1.1 eV above the measured optical gap."}, "notes": ["The change that spin–orbit coupling makes to the gap is from HSE06 made self-consistent with it.", "Coordinates of k are in the reciprocal axes of the conventional cell.", "The remaining notes are on the crystal's structure and ground state.", "r²SCAN leaves the 4f electron of trivalent Ce at the Fermi level, which can make an insulator a metal. A partly filled 4f shell has several states in r²SCAN, and a calculation can end in one that is up to 0.1 eV per atom above the lowest."], "caution": "The crystal's structure or ground state is in some doubt; see the notes after the results.", "structure": {"cell": {"a": 7.744, "c": 13.754}, "sites": [["Ba", "4a", 0, 0, 0.25], ["Ce", "8h", 0.1621, 0.6621, 0], ["Pd", "4b", 0, 0.5, 0.25], ["S", "4c", 0, 0, 0], ["S", "16l", 0.1515, 0.6515, 0.3737]], "relaxed_in": "r²SCAN", "starting_structure": "a calculated one from the Alexandria database"}, "values": {"band_gap_eV": 0.39, "gap_type": "indirect", "valence_top_at": "Γ", "conduction_bottom_at": "zone-boundary point k = (0, 0, 1)", "least_direct_gap_eV": 0.48, "least_direct_gap_at": "Γ", "band_gap_with_spin_orbit_eV": 0.37, "least_direct_gap_with_spin_orbit_eV": 0.42}, "ground_state": {"method": "r²SCAN", "program": "dft", "energy_above_hull_meV_per_atom": 92, "band_gap_eV": 0.0, "magnetic_order": "none"}, "notes_on_the_results": {"notes": ["The remaining notes are on the crystal's structure and ground state.", "The ground state's bands, in r²SCAN, touch or overlap only slightly, and that functional can close a real gap."]}, "run_times": {"this_property": ["HSE06 single point with band energies, 6 runs (18 atoms): from 1.7 min (16 k-points, bands at 2 k-points) to 9.0 min (75 k-points, bands at 3 k-points) on 16 vCPUs (Intel Xeon), summing to 24 min.", "HSE06 single point, 3 runs (18 atoms): from 84 s (16 k-points) to 2.3 min (75 k-points) on 16 vCPUs (Intel Xeon), summing to 5.4 min.", "r²SCAN+SOC single point with band energies (18 atoms, 75 k-points, with a search for the band edges over many further k-points): 39 s on 16 vCPUs (AMD EPYC).", "HSE06+SOC single point with band energies, 2 runs (18 atoms, 3×3×3 k-mesh): 9.4 min (bands at 1 k-point) and 16 min (bands at 3 k-points) on 16 vCPUs (Intel Xeon).", "Together these used 15 vCPU-hours."]}}